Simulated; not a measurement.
{"formula": "La5P4S", "space_group": "I4/mmm", "property": "electric field gradients and quadrupole couplings", "method": {"name": "r²SCAN+rVV10", "program": "dft", "known_error": "In our tests on 74 crystals, 83 quadrupole couplings of various elements lay typically 10% from the measured ones, and within 25% four times in five, though small ones can be far off."}, "notes": ["The gradients are for atoms at rest. Vzz is the tensor's principal value of largest size. A coupling is the size of eQVzz/h, for the isotope's tabulated quadrupole moment Q (Stone, IAEA, INDC(NDS)-0833, 2021). A site's number counts its element's sites in the structure's order."], "caution": "Some of these results are doubtful; see the notes after them.", "structure": {"cell": {"a": 4.252, "c": 30.06}, "sites": [["La", "2a", 0, 0, 0], ["La", "4e", 0, 0, 0.2003], ["La", "4e", 0, 0, 0.3987], ["P", "4e", 0, 0, 0.0977], ["P", "4e", 0, 0, 0.3006], ["S", "2b", 0, 0, 0.5]], "relaxed_in": "r²SCAN+rVV10", "starting_structure": "a calculated one from the Alexandria database"}, "values": {"sites": {"La1": {"Vzz_1e21_V_per_m2": -12.7, "asymmetry": 0.0, "Vzz_axis": "along c (towards a neighbouring P)", "isotope": "139La", "quadrupole_coupling_size_MHz": 63.2, "highest_NQR_line_MHz": 13.5}, "La2": {"Vzz_1e21_V_per_m2": 2.23, "asymmetry": 0.0, "Vzz_axis": "along c (towards a neighbouring P)", "isotope": "139La", "quadrupole_coupling_size_MHz": 11.1, "highest_NQR_line_MHz": 2.38}, "La3": {"Vzz_1e21_V_per_m2": 3.81, "asymmetry": 0.0, "Vzz_axis": "along c (along its bonds to P and S)", "isotope": "139La", "quadrupole_coupling_size_MHz": 19.0, "highest_NQR_line_MHz": 4.06}, "P1": {"Vzz_1e21_V_per_m2": 0.02}, "P2": {"Vzz_1e21_V_per_m2": -0.38, "asymmetry": 0.0}, "S": {"Vzz_1e21_V_per_m2": -0.78, "asymmetry": 0.0, "isotope": "33S", "quadrupole_coupling_size_MHz": 1.32, "highest_NQR_line_MHz": 0.658}}}, "ground_state": {"method": "r²SCAN+rVV10", "program": "dft", "energy_above_hull_meV_per_atom": 14, "magnetic_order": "none"}, "notes_on_the_results": {"notes": ["At P1, P2 and S, a coarser mesh of k-points may change the gradient by up to a quarter, or by 0.04 × 10²¹ V/m² where it is small.", "At P1 the asymmetry comes out as 0.00. Only Vzz is given as a value, and it shows only that the gradient is near zero, since in a metal so small a one may be mostly the k-mesh's noise.", "The remaining notes are on the crystal's structure and ground state.", "Another structure of this formula, one from Alexandria in space group Immm, lies 10 meV per atom below the crystal."]}, "run_times": {"this_property": ["r²SCAN+rVV10 single point with electric field gradients, 2 runs (10 atoms): 9 s (675 k-points) and 16 s (1,600 k-points) on 16 vCPUs (AMD EPYC)."]}}